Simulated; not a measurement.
{"formula": "Ta2NbMn", "space_group": "P4/mmm", "property": "optical response and colour of a metal", "method": {"name": "r²SCAN", "program": "dft", "known_error": "In our tests on 21 metals, its reflectance near 633 nm missed the measured one by 4 percentage points in the median, but by 19 to 28 in copper, TiN and AuAl₂, and in an earlier test by 38 in VN."}, "notes": ["The spectrum is that of independent particles, without local fields or spin–orbit coupling. The free electrons' damping isn't calculated, but taken as 0.1 eV. The transitions between bands are smeared by 0.1 eV, and their lifetimes, which would smooth peaks and dips, are left out.", "A reflectance is a flat surface's at normal incidence, and the colour is that of its mirror reflection in daylight. They and ε are means over polarisations. The film is free-standing and has that mean ε, and the sunlight is AM1.5G. The sphere is far smaller than the wavelength, and a value for a range is a mean over photon energy.", "The lowest plasmon is taken as the first energy at which ε₁ rises through zero with an ε₂ under 2, or under 5 if that zero is sharp. The strongest peak of energy loss can lie far higher. Over 8 eV ε₁ often grazes zero, so the plasmon can be many eV wide, and another zero could have counted. Its energy hasn't been tested against measurement."], "structure": {"cell": {"a": 3.136, "c": 6.55}, "sites": [["Ta", "2g", 0, 0, 0.2708], ["Nb", "1c", 0.5, 0.5, 0], ["Mn", "1d", 0.5, 0.5, 0.5]], "relaxed_in": "r²SCAN", "starting_structure": "a calculated one from the Alexandria database"}, "values": {"unscreened_plasma_energy_of_free_electrons_eV": 6.42, "least_unscreened_plasma_energy_over_polarisations_eV": 5.18, "polarisation_of_plasmon_and_onset": "across c", "lowest_plasmon_eV": 21.98, "interband_onset_eV": null, "reflectance_percent": {"450 nm": 55, "550 nm": 55, "633 nm": 56, "650 nm": 57}, "permittivity_at_633_nm": {"ε1": 0.2, "ε2": 23}, "interband_ε2": {"0.5 eV": 42, "0.75 eV": 33, "1 eV": 28, "1.25 eV": 34, "1.5 eV": 32, "2 eV": 23, "3 eV": 22, "5 eV": 14}, "colour_CIELAB": {"L*": 79, "a*": 0, "b*": 0, "C*": 0}, "sunlight_absorbed_by_an_opaque_piece_percent": 37, "daylight_through_a_10_nm_film_percent": 18, "width_of_hyperbolic_range_eV": 0.0, "absorption_of_a_small_sphere_in_water_um2_per_um3": {"400 to 700 nm": 11, "700 to 1350 nm": 4.3}, "mean_interband_ε2_from_800_to_2500_nm": 34}, "ground_state": {"method": "r²SCAN", "program": "dft", "energy_above_hull_meV_per_atom": 69, "magnetic_order": "none"}, "notes_on_the_results": {"notes": ["The free electrons' plasma energy is 6.42 eV (7.0 across c and 5.2 along c). The plasmon is given for light polarised across c, where the crystal conducts best. That polarisation's ε₁ first rises through zero at 2.03 eV, but with an ε₂ of 21 that is too damped to count as a plasmon. The lowest zero that is sharp, or has little loss, is the plasmon at 21.98 eV.", "For light polarised across c, the ε₂ of the transitions between bands is already over 1 at 0.3 eV, the lowest energy that is looked at, so no onset is given. A clear window, in which it stays under 1 just above the plasmon, is looked for only where the plasmon lies under 5 eV.", "At 633 nm, by axis, ε is −1.5 + 21i across c and 3.6 + 27i along c.", "The absorption of a small sphere of it in water has no strong, clear peak between 0.5 and 5 eV, but rises to 37 μm² per μm³ by 5 eV. The sphere's plasmon needs ε₁ near −3.5 and a small ε₂.", "From 1.17 eV to 2.02 eV, ε₁ is negative for one polarisation and positive for another, and that is the widest of several such stretches. But to count as hyperbolic it has to be larger in size than ε₂ in both, and no such range is 0.05 eV wide. Within that stretch it comes nearest at 1.34 eV, where ε is −10 + 39i across c and 8.4 + 32i along c."]}, "run_times": {"this_property": ["r²SCAN single point with independent-particle optics (4 atoms, 968 k-points, 484-point k-mesh for the optics, 69 bands, k·p interpolation between the k-points): 36 s on 4 vCPUs (AMD EPYC)."]}}